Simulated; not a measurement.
{"formula": "MgNi3", "space_group": "R-3m", "property": "magnetocrystalline anisotropy and orbital moments", "method": {"name": "r²SCAN with spin–orbit coupling, in the projected form, by second variation, summed by tetrahedra, without the spins' canting", "program": "dft", "known_error": "On 20 ferromagnetic metals in our tests, given their measured structures and orders, it had the measured easy direction for 16 and the anisotropy constant within a factor of two for 10, but another order can reverse its sign. r²SCAN has no unique form for spins that can tilt. On 60 random magnets with small cells, in the DFT code but with smearing, older PAW data and coarser k-meshes, the spin–orbit part in its multicollinear form, which we trust less, differed from the projected form's by a median of 21%, and had the other sign for 6."}, "notes": ["The anisotropy field is 2K/M, the magnetic hardness is √(K/μ₀M²), and the bound on the energy product is for a coercivity as large as that field.", "The anisotropy is for 0 K, and includes the dipolar energy. We haven't tested the orbital moments against measurements.", "An element's sites are numbered as they come in the structure.", "The remaining notes are on the crystal's structure and ground state.", "r²SCAN can give a metal moments that are too large, or that the real one lacks, and can choose the wrong order."], "caution": "The crystal's structure or ground state is in some doubt; see the notes after the results.", "values": {"anisotropy_constant_MJ_per_m3": 0.47, "anisotropy_energy_meV_per_magnetic_atom": 0.049, "easy_axis": "c", "direction_is_clear_of_the_k_point_error": true, "anisotropy_field_T": 4.3, "magnetic_hardness_parameter": 2.77, "bound_on_the_energy_product_kJ_per_m3": 15, "spin_magnetisation_T": 0.28, "orbital_moments_μB": {"spins along c": {"Ni1": 0.024, "Ni2": 0.035, "Ni3": 0.036}, "spins along a": {"Ni1": 0.024, "Ni2": 0.043, "Ni3": 0.035}}}, "structure": {"cell": {"a": 4.724, "c": 23.411}, "sites": [["Mg", "3a", 0, 0, 0], ["Mg", "6c", 0, 0, 0.142], ["Ni", "3b", 0, 0, 0.5], ["Ni", "6c", 0, 0, 0.3337], ["Ni", "18h", 0.1656, 0.8344, 0.2499]], "relaxed_in": "r²SCAN", "starting_structure": "a calculated one from the Open Quantum Materials Database"}, "ground_state": {"method": "r²SCAN", "program": "dft", "energy_above_hull_meV_per_atom": 43, "magnetic_order": "ferromagnetic"}, "notes_on_the_results": {"notes": ["Spin–orbit coupling is added to the collinear state by second variation. In r²SCAN the spin moments within atomic spheres are Ni1 0.35, Ni2 0.50, Ni3 0.47 μB.", "The easy axis is c. Spins at right angles to it, along a, cost 0.049 meV per magnetic atom more, so K = 0.47 MJ/m³, to within about 0.04 from the k-points and how they are summed.", "In meV per magnetic atom, the energy along a less that along c is made of +0.041 from spin–orbit coupling in second variation with smearing, +0.008 from removing the smearing and +0.000 from the dipolar fields between the atoms (without a sample's shape). Half the change in each element's spin–orbit energy is Mg +0.000, Ni +0.041. That splits what two elements cause together equally between them, and would add up to the first part if second order were exact.", "Orbital moments are means over a site's atoms, projected on orthogonalised (Löwdin) atomic orbitals, in second variation, and positive where parallel to the atom's spin.", "The dipolar part is summed over the spin density of the run without spin–orbit coupling. It leaves out each atom's field on itself, taking an atom to be all the points that lie nearest to it.", "In its projected form, r²SCAN sees the spin density only along the direction that is being tested, so a tilt of the spins away from that direction has no exchange field. Symmetry lets the spins cant when they lie along some of these directions. The projected form leaves out the energy of that canting, which can exceed the whole anisotropy, and reverse its sign.", "The finest k-mesh has 2,048 points. The directions' energies are summed on it by tetrahedra, which have no smearing but converge more slowly with the k-mesh. The density, the spin and orbital moments and the elements' shares have a Gaussian smearing of 0.1 eV. The PAW data and the cutoff, of 528 eV, are the defaults of the DFT code.", "The remaining notes are on the crystal's structure and ground state.", "Learned potentials relaxed some other structures of this formula and put them higher, and DFT didn't calculate them, so one may still be lower."]}, "run_times": {"this_property": ["r²SCAN single point (12 atoms, 256 k-points, spin-polarised): 51 s on 4 vCPUs (Intel Xeon).", "NumPy and SciPy, dipolar sum over the spin density: 11 s on 4 vCPUs (Intel Xeon).", "r²SCAN single point with force-theorem magnetic anisotropy, continued from the converged state (12 atoms, 256 k-points, 2,048-point k-mesh for the non-self-consistent bands, spin-polarised): 7.7 min on 4 vCPUs (Intel Xeon).", "Together these used 35 vCPU-minutes."]}}